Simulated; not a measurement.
{"formula": "HfNi2Zn", "space_group": "P6_3/mmc", "property": "Bader charges", "method": {"name": "r²SCAN, with Bader's analysis of the density", "program": "our DFT code", "known_error": "In our tests on over 100 crystals, our DFT code's and VASP's mean charges of an element differed by 0.01 e in the median, and by about 0.3 e at most, in perchlorates, where our DFT code's match a calculation with all the electrons."}, "notes": ["A Bader charge is not an oxidation state: in a salt it's usually smaller, and in an alloy it also counts how the atoms share the space.", "Our own script averages the atoms' charges, and gives any maximum of the density on a bond between two like atoms of a non-metal or metalloid to those atoms.", "Electrons between the atoms, as in an electride, count as an atom's unless the density has a maximum there.", "The values leave out spin–orbit coupling."], "structure": {"cell": {"a": 4.043, "c": 7.923}, "sites": [["Hf", "2c", "1/3", "2/3", 0.25], ["Ni", "4f", "1/3", "2/3", 0.5868], ["Zn", "2a", 0, 0, 0]], "relaxed_in": "r²SCAN", "starting_structure": "a calculated one from the Open Quantum Materials Database"}, "values": {"mean_charges_e": {"Hf": 1.66, "Ni": -0.83, "Zn": 0.0}, "mean_basin_volumes_Å3": {"Hf": 13.7, "Ni": 14.5, "Zn": 13.3}}, "ground_state": {"method": "r²SCAN", "program": "our DFT code", "energy_above_hull_meV_per_atom": 0, "magnetic_order": "none"}, "run_times": {"this_property": ["Our DFT code, r²SCAN single point with Bader charges (8 atoms, 1,008 k-points): 36 s on 4 vCPUs (Intel Xeon)."]}}